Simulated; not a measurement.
{"formula": "In3Sn2Bi2", "space_group": "Immm", "property": "optical response and colour of a metal", "method": {"name": "r²SCAN+rVV10", "program": "dft", "known_error": "In our tests on 21 metals, its reflectance near 633 nm missed the measured one by 4 percentage points in the median, but by 19 to 28 in copper, TiN and AuAl₂, and in an earlier test by 38 in VN."}, "notes": ["The spectrum is that of independent particles, without local fields or spin–orbit coupling. The free electrons' damping isn't calculated, but taken as 0.1 eV. The transitions between bands are smeared by 0.1 eV, and their lifetimes, which would smooth peaks and dips, are left out.", "A reflectance is a flat surface's at normal incidence, and the colour is that of its mirror reflection in daylight. They and ε are means over polarisations. The film is free-standing and has that mean ε, and the sunlight is AM1.5G. The sphere is far smaller than the wavelength, and a value for a range is a mean over photon energy. The dip is the lowest clear local minimum from 390 to 750 nm, and its place is only rough.", "The lowest plasmon is taken as the first energy at which ε₁ rises through zero with an ε₂ under 2, or under 5 if that zero is sharp. The strongest peak of energy loss can lie far higher. Over 8 eV ε₁ often grazes zero, so the plasmon can be many eV wide, and another zero could have counted. Its energy hasn't been tested against measurement."], "values": {"unscreened_plasma_energy_of_free_electrons_eV": 7.72, "least_unscreened_plasma_energy_over_polarisations_eV": 7.0, "polarisation_of_plasmon_and_onset": "along b", "lowest_plasmon_eV": 12.16, "interband_onset_eV": null, "reflectance_percent": {"450 nm": 80, "550 nm": 76, "633 nm": 77, "650 nm": 78}, "permittivity_at_633_nm": {"ε1": -23, "ε2": 25}, "dip_in_reflectance": {"wavelength_nm": 580, "reflectance_percent": 74}, "interband_ε2": {"0.5 eV": 106, "0.75 eV": 83, "1 eV": 60, "1.25 eV": 47, "1.5 eV": 37, "2 eV": 24, "3 eV": 11, "5 eV": 2.3}, "plasmonic_quality_−ε1/ε2_at_633_nm": 0.94, "colour_CIELAB": {"L*": 90, "a*": 0, "b*": -3, "C*": 3}, "sunlight_absorbed_by_an_opaque_piece_percent": 19, "daylight_through_a_10_nm_film_percent": 12, "width_of_hyperbolic_range_eV": 0.0, "absorption_of_a_small_sphere_in_water_um2_per_um3": {"400 to 700 nm": 6.8, "700 to 1350 nm": 1.9}, "mean_interband_ε2_from_800_to_2500_nm": 63}, "structure": {"cell": {"a": 3.278, "b": 5.383, "c": 22.522}, "sites": [["In", "2a", 0, 0, 0], ["In", "4j", 0.5, 0, 0.2934], ["Sn", "4i", 0, 0, 0.4327], ["Bi", "4j", 0.5, 0, 0.1476]], "relaxed_in": "r²SCAN+rVV10", "starting_structure": "a calculated one from the Alexandria database"}, "ground_state": {"method": "r²SCAN+rVV10", "program": "dft", "energy_above_hull_meV_per_atom": 111, "magnetic_order": "none"}, "notes_on_the_results": {"notes": ["The free electrons' plasma energy is 7.72 eV (7.9 along a, 8.2 along b and 7.0 along c). The plasmon is given for light polarised along b, where the crystal conducts best. With the transitions between bands, the lowest plasmon lies at 12.16 eV, where that polarisation's ε₁ rises through zero and ε₂, with the free electrons' part, is 0.28.", "For light polarised along b, the ε₂ of the transitions between bands is already over 1 at 0.3 eV, the lowest energy that is looked at, so no onset is given. A clear window, in which it stays under 1 just above the plasmon, is looked for only where the plasmon lies under 5 eV.", "At 633 nm, by axis, ε is −29 + 19i along a, −25 + 32i along b and −16 + 24i along c. Depending on the polarisation, it reflects 83% along a, 76% along b and 71% along c, a contrast of 12 points.", "The absorption of a small sphere of it in water has no strong, clear peak between 0.5 and 5 eV, but rises to 78 μm² per μm³ by 5 eV. The sphere's plasmon needs ε₁ near −3.5 and a small ε₂."]}, "run_times": {"this_property": ["r²SCAN+rVV10 single point with independent-particle optics (7 atoms, 400 k-points, 106 bands, k·p interpolation between the k-points): 2.3 min on 4 vCPUs (AMD EPYC)."]}}